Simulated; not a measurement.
{"step": "Si(CH3)3(OC(CH3)(CHC(CH3)(O)))* → acac* + Si(CH3)3*", "abbreviations": {"acac": "acetylacetonate, C5H7O2"}, "face": "Co(0001)", "about": "Part of a network of reactions for the thermal atomic layer deposition of Co on itself. The slab was cut from the crystal at rev-vdW-DF2's lattice (a = 2.478, c = 4.003 Å), and is 6.0 Å thick, with its lowest 50% of atoms held. It's a magnet in rev-vdW-DF2, with up to 1.7 μB on an atom, and the learned potentials that proposed its structures take no spin. In rev-vdW-DF2's tests of this slab with Cl, CO and an adatom, a finer k-mesh than the energies' moved an energy of adsorption by up to 0.02 eV (1.2%), a wider cell (where the site was the same) by 0.01 eV (0.7%), and more held layers by 0.02 eV (0.9%), where the percentages are of those energies' mean size. r²SCAN+rVV10 makes the clean slab a stronger magnet than rev-vdW-DF2 does (1.80 μB an atom against 1.67), and can stand apart on it: counted from CH₄ and H₂, it puts a C atom 0.67 eV higher, against at most 0.13 on the pure metals without spin.", "method": "Plane-wave PAW DFT in our DFT code. rev-vdW-DF2 made the structures and vibrations, from starts that learned potentials proposed, and r²SCAN+rVV10, optB88-vdW and RPBE are single points on those structures. optB88-vdW is close kin to rev-vdW-DF2, so their agreement shows little, and RPBE has no dispersion, so it binds large fragments too weakly. A star marks what is adsorbed. Each fragment is alone in its cell on a clean face, where a film that grows is crowded and rough. Energies are electronic, with no zero-point energy unless they say so. The slab is Co100, with its lowest 50 atoms held, in a cell of 1.33 nm² by 25 Å, with a dipole correction. Its k-mesh is 2×2 shifted for structures and 2×2 shifted for energies, which are extrapolated from a Gaussian smearing of 0.2 eV. Each energy had a search for lower electronic states. rev-vdW-DF2's also tested for a magnet, and the other methods have spin only where it found one. Wavenumbers are with the slab held still, so by the reduced mass the stretch of a bond to one of its atoms is too low, by up to about half where that atom is much the lighter. Reactants and products are each at their lowest found, and apart, from runs that aren't among those timed here. For a metal complex that any cycle doses, a whole silane, H2, O2, O3 and N2O, that is only among the forms in which it lands from the gas. Free molecules and solids were relaxed in rev-vdW-DF2 too, in cells and meshes of their own, and each method has one cutoff for them and the slab. Atoms count as bonded within 1.22 times the sum of their covalent radii plus 0.1 Å, and hollows of different stacking aren't told apart.", "search": "The learned potential PET-MAD began 18 scans and 40 guesses with the bonds half made, and refined the lowest, which it also tried at 24 other places. Another learned potential climbed from 32 copies of the lowest tops. DFT tried 3 of the lowest paths, and a lower one may exist. Moves between sites and conformers are taken to be faster than the step. One calculator jumped between all these structures, which is the likely cause of any warning on its trajectory's energy.", "known_errors": ["Against 15 barriers of small molecules on Ru, Rh, Ir and NiAl, derived from measurements (three are those of functionals that match molecular beams, one of them RPBE), the mean absolute error was 0.41 eV (46% of the mean size) in rev-vdW-DF2, 0.50 (55%) in r²SCAN+rVV10, 0.35 (39%) in optB88-vdW and 0.16 (18%) in RPBE. On average rev-vdW-DF2 put the 7 from the gas 0.56 eV (77%) too low, the 5 splittings on the surface 0.29 eV (31%) too low and the 3 recombinations 0.28 eV (22%) too high. In rev-vdW-DF2, 29 differences between them of over 0.2 eV (0.87 on average) were 58% off, and 86% had the right sign. So rev-vdW-DF2 missed our pass mark (0.2 eV and 25%, with differences under 50% off and 85% right in sign). RPBE met it. Trends between faces are barely tested. No measured case had a halogen, a precursor or a large ligand, or was on Mo or a silicide.", "A random 162 steps were searched again on PET-MAD alone, about three times as hard and from another seed. In rev-vdW-DF2 its top was over 0.1 eV lower (about 14% of a typical barrier) in 24, and that much higher in 11. Only 10 of the lower ones were converged saddles that lead to the products, and those were at most 0.5 eV lower.", "As a test of the program alone, VASP made r²SCAN+rVV10 single points on the same structures for 1099 steps of smaller fragments without spin. Its barriers differed from our DFT code's by a mean 0.004 eV (0.6% of their mean size), and by at most 0.03."], "outcome": "The top is a saddle that was converged on DFT's forces, with a negative curvature along its mode. DFT relaxations from its two sides gave the structures before and after it. Those could stop at 0.05 eV/Å, so either may be a shelf and no true minimum.", "top_above_the_reactants_eV": {"rev-vdW-DF2": 1.09, "r²SCAN+rVV10": 1.08, "optB88-vdW": 1.14, "RPBE": 1.34, "range": "0.26 eV, 22% of their mean size (0.06 eV without RPBE)"}, "top_above_the_free_molecule_eV": {"rev-vdW-DF2": -0.84, "r²SCAN+rVV10": -1.2, "optB88-vdW": -0.84, "RPBE": 2.09, "range": "3.29 eV, 265% of their mean size (0.36 eV without RPBE)", "signs": "differ, but only by RPBE's"}, "reaction_energy_eV": {"rev-vdW-DF2": 0.06, "r²SCAN+rVV10": -0.07, "optB88-vdW": 0.18, "RPBE": 0.06, "range": "0.25 eV, of values near zero (0.25 eV without RPBE)", "signs": "differ"}, "rates": {"about": "By transition-state theory, at kT/h over the highest in free energy of the top and the two sides, with no tunnelling, diffusion or count of equivalent paths. Where two fragments meet, a constant is per site, and is to be multiplied by both coverages. The adsorbate's atoms vibrate harmonically on a rigid slab, with imaginary modes and those under 50 cm⁻¹ raised to that, which understates the entropy of what is loosely bound.", "°C": [200, 300, 400], "forward": {"rev-vdW-DF2_zero_point_change_to_the_top_eV": -0.03, "rev-vdW-DF2_prefactor_over_the_top_at_300_°C_per_s": "1.0e+12", "log10_rate_constant_per_s": {"rev-vdW-DF2": [0.6, 2.6, 4.0], "r²SCAN+rVV10": [0.7, 2.7, 4.1], "optB88-vdW": [0.2, 2.2, 3.7], "RPBE": [-2.0, 0.4, 2.2], "range": [2.7, 2.3, 1.9], "range_without_RPBE": [0.5, 0.5, 0.4]}}, "backward": {"rev-vdW-DF2_zero_point_change_to_the_top_eV": 0.01, "rev-vdW-DF2_prefactor_over_the_top_at_300_°C_per_s": "4.0e+11", "log10_rate_constant_per_s": {"rev-vdW-DF2": [0.5, 2.4, 3.8], "r²SCAN+rVV10": [-0.8, 1.4, 2.9], "optB88-vdW": [1.2, 3.0, 4.3], "RPBE": [-2.2, 0.2, 1.9], "range": [3.4, 2.8, 2.4], "range_without_RPBE": [2.0, 1.6, 1.4]}}, "from_the_gas": {"about": "Of an ideal gas that is trapped at every collision, and then either leaves or takes this step, on 15 sites a nm².", "collisions_per_site_and_s_at_10_Pa": [6200.0, 5600.0, 5200.0], "log10_chance_per_collision": {"rev-vdW-DF2": [-0.2, -1.3, -2.3], "r²SCAN+rVV10": [0.0, 0.0, -0.2], "optB88-vdW": [-0.2, -1.3, -2.3], "RPBE": [-30.9, -27.0, -24.3], "range": [30.9, 27.0, 24.1], "range_without_RPBE": [0.2, 1.3, 2.1]}}}, "in_rev-vdW-DF2": {"apart": {"Si(CH3)3(OC(CH3)(CHC(CH3)(O)))*": "C to 1 Co (×2); O to 2 Co; C to 2 Co; O to 1 Co", "acac*": "C to 1 Co (×2); O to 2 Co (×2); C to 2 Co", "Si(CH3)3*": "Si to 3 Co"}, "along_the_path": {"before": {"eV_against_the_top_on_the_structures_mesh": -1.08, "parting_O14–Si15_Å": 1.72, "bonded": "C to 1 Co (×2); O to 2 Co; C to 2 Co; O to 1 Co"}, "top": {"eV_against_the_top_on_the_structures_mesh": 0.0, "parting_O14–Si15_Å": 2.06, "bonded": "C to 1 Co (×2); O to 2 Co (×2); C to 2 Co; Si to 1 Co"}, "after": {"eV_against_the_top_on_the_structures_mesh": -1.03, "parting_O14–Si15_Å": 3.63, "bonded": "C to 1 Co (×2); O to 2 Co (×2); C to 2 Co; Si to 3 Co"}}, "at_the_top": {"bonds_to_the_slab_Å": {"C5–Co(s)": [2.01], "O6–Co(s)": [1.96, 2.08], "C7–Co(s)": [2.25, 2.29], "C9–Co(s)": [2.0], "O14–Co(s)": [2.0, 2.12], "Si15–Co(s)": [2.76]}, "own_bonds_Å": {"C1–C5": 1.51, "C5–O6": 1.36, "C5–C7": 1.46, "C7–C9": 1.45, "C9–C10": 1.51, "C9–O14": 1.41, "O14–Si15": 2.06, "Si15–C16": 1.92, "Si15–C20": 1.89, "Si15–C24": 1.89}, "bader_charge_e": -0.91, "bader_charges_e": {"C1": 0.03, "C5": 0.47, "O6": -1.05, "C7": -0.16, "C9": 0.36, "C10": 0.03, "O14": -1.17, "Si15": 2.44, "C16": -0.65, "C20": -0.68, "C24": -0.71}, "work_function_eV": {"clean": 5.22, "with_it": 4.26}, "d_band_centre_of_the_bonded_atoms_when_clean_eV": -1.39, "moment_of_the_cell_μB": {"clean": 165.6, "with_it": 164.08}, "largest_move_of_a_slab_atom_Å": 0.19, "wavenumbers_cm-1": "169i 50 82 99 108 109 121 141 161 173 183 193 208 220 224 230 240 242 259 276 296 325 372 380 409 453 490 553 578 606 620 664 677 681 750 757 799 814 825 836 881 922 975 993 1004 1059 1157 1183 1194 1223 1232 1240 1345 1350 1367 1371 1377 1393 1395 1403 1404 1407 1418 1422 1427 2868 2900 2904 2914 2936 2954 2955 2963 2977 2994 3008 3015 3019 3028 3031 3044", "structure_Å": "C1 0.00 0.00 2.94; H2 -0.96 -0.53 3.03; H3 0.29 0.39 3.93; H4 0.78 -0.71 2.61; C5 -0.10 1.15 1.97; O6 1.08 1.74 1.65; C7 -1.31 1.97 1.99; H8 -2.16 1.48 2.47; C9 -1.42 3.42 1.98; C10 -2.39 4.08 2.92; H11 -1.95 4.17 3.93; H12 -2.65 5.09 2.57; H13 -3.31 3.49 3.00; O14 -0.26 4.18 1.69; Si15 1.23 5.14 2.73; C16 3.03 5.78 2.97; H17 3.13 5.95 4.06; H18 3.80 5.06 2.65; H19 3.21 6.74 2.45; C20 1.24 3.73 3.99; H21 1.60 4.13 4.95; H22 0.26 3.26 4.16; H23 1.94 2.93 3.67; C24 0.18 6.59 3.31; H25 -0.89 6.48 3.13; H26 0.34 6.70 4.40; H27 0.51 7.53 2.83; Co(s) -0.72 0.85 0.08; Co(s) 1.87 0.90 0.06; Co(s) 0.72 3.12 0.14; Co(s) -1.96 3.01 0.10; Co(s) -0.63 5.21 0.02; Co(s) 1.89 5.24 0.05"}}, "notes": ["Si(CH3)3(OC(CH3)(CHC(CH3)(O)))* is taken as it lands from the gas, with no full bond from its Si to the slab. A form with one may be much lower, and may be the one in which it lands on another face.", "Whatever has over nine atoms other than H is in a wider cell than the rest. Each energy is taken against its own cell's clean slab.", "In RPBE the reactant lies above the free molecule at this structure, so that method's rates here mean little."], "run_times": ["a search for a fragment's poses with the learned potential PET-MAD (127 atoms): 2,204 s on 16 vCPUs (AMD EPYC).", "a search for a step's saddles with the learned potential PET-MAD (127 atoms): 4,870 s on 16 vCPUs (Intel Xeon).", "rev-vdW-DF2 search for a saddle and its ends in our DFT code, with the learned potential PET-MAD choosing the steps, 2 runs (127 atoms): 3,262 to 16,703 s each on 16 vCPUs (AMD EPYC, Intel Xeon).", "rev-vdW-DF2 relaxation of a slab in our DFT code (100 atoms): 225 s on 16 vCPUs (AMD EPYC).", "rev-vdW-DF2 single point on a slab in our DFT code, with a search for lower electronic states, 3 runs (100 to 127 atoms): 552 to 685 s each on 16 vCPUs (Intel Xeon).", "r²SCAN+rVV10 single point on a slab in our DFT code, with a search for lower electronic states, 2 runs (100 to 127 atoms): 836 to 1,425 s each on 16 vCPUs (Intel Xeon).", "optB88-vdW single point on a slab in our DFT code, with a search for lower electronic states, 2 runs (100 to 127 atoms): 289 to 515 s each on 16 vCPUs (AMD EPYC, Intel Xeon).", "RPBE single point on a slab in our DFT code, with a search for lower electronic states, 2 runs (100 to 127 atoms): 286 to 297 s each on 16 vCPUs (AMD EPYC).", "searches for saddles and their ends with a learned potential, and not DFT (127 atoms): 31 s on one shared H100.", "rev-vdW-DF2 force constants of an adsorbate by finite differences in our DFT code, 5 runs (127 atoms): 1,531 to 3,609 s each on 16 vCPUs (AMD EPYC, Intel Xeon)."]}